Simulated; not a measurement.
{"formula": "Ba3CaU2O9", "space_group": "P-3m1", "property": "electric field gradients and quadrupole couplings", "method": {"name": "r²SCAN+U (U = 1 eV on uranium)", "program": "dft", "known_error": "In our tests on 74 crystals, none a known magnet or with a U, 83 quadrupole couplings lay typically 10% from the measured ones, but small ones can be far off, and in four salts with nearly degenerate d orbitals Fe's Mössbauer splittings were mostly 1.6 to 3 times too large."}, "notes": ["The gradients are for atoms at rest. Vzz is the tensor's principal value of largest size. A coupling is the size of eQVzz/h, for the isotope's tabulated quadrupole moment Q (Stone, IAEA, INDC(NDS)-0833, 2021). A site's number counts its element's sites in the structure's order.", "Spin–orbit coupling is left out, which can move the gradients at and beside U. In our tests it moved some heavy elements' by next to nothing, and Bi's in Bi₂Se₃ by over half.", "The gradients are those of the magnetic state, whose order, uneven filling of the orbitals or slight distortion can give a site a gradient or an asymmetry that the structure's symmetry forbids. Where it makes a site's atoms differ, the largest is given. An NQR line leaves out the hyperfine field of that order, which would split it.", "The remaining notes are on the crystal's structure and ground state.", "The ground state's moments on uranium are the spins alone, without the orbital moments that spin–orbit coupling brings. The real moments on uranium, and their order, may be quite different, or they may vanish.", "In our tests on UO₂, CeO₂ and CeF₃, the gap in r²SCAN+U was about 1 to 3 eV too narrow (against the measured gaps in Chen and Kaltsoyannis, J. Phys. Chem. C 126, 11426, 2022; Lukens et al., Chemical Science, 2023; and Itoh et al., Journal of Luminescence, 2009).", "With spin–orbit coupling a gap in r²SCAN+U is usually too narrow, so it needn't be nearer the real one than the gap without.", "r²SCAN+U can choose the wrong magnetic order, or give one to a crystal that really has none."], "caution": "The crystal's structure or ground state is in some doubt; see the notes after the results.", "structure": {"cell": {"a": 6.191, "c": 7.605}, "sites": [["Ba", "1a", 0, 0, 0], ["Ba", "2d", "1/3", "2/3", 0.3518], ["Ca", "1b", 0, 0, 0.5], ["U", "2d", "1/3", "2/3", 0.8315], ["O", "3e", 0.5, 0, 0], ["O", "6i", 0.1738, 0.8262, 0.6739]], "relaxed_in": "r²SCAN+U (U = 1 eV on uranium)", "starting_structure": "a calculated one from the Alexandria database"}, "values": {"sites": {"Ba1": {"Vzz_1e21_V_per_m2": -1.79, "asymmetry": 0.0, "isotope": "137Ba", "quadrupole_coupling_size_MHz": 10.2, "highest_NQR_line_MHz": 5.12}, "Ba2": {"Vzz_1e21_V_per_m2": 0.68, "asymmetry": 0.0, "isotope": "137Ba", "quadrupole_coupling_size_MHz": 3.9, "highest_NQR_line_MHz": 1.95}, "Ca": {"Vzz_1e21_V_per_m2": -0.068, "asymmetry": 0.0, "isotope": "43Ca", "quadrupole_coupling_size_MHz": 0.067, "highest_NQR_line_MHz": 0.014}, "U": {"Vzz_1e21_V_per_m2": null}, "O1": {"Vzz_1e21_V_per_m2": -0.48, "asymmetry": 0.18, "Vzz_axis": "at right angles to c", "isotope": "17O", "quadrupole_coupling_size_MHz": 0.296, "highest_NQR_line_MHz": 0.088}, "O2": {"Vzz_1e21_V_per_m2": -2.19, "asymmetry": 0.05, "Vzz_axis": "along its bonds to Ca and U", "isotope": "17O", "quadrupole_coupling_size_MHz": 1.36, "highest_NQR_line_MHz": 0.407}}}, "ground_state": {"method": "r²SCAN+U", "program": "dft", "energy_above_hull_meV_per_atom": 0, "magnetic_order": "antiferromagnetic"}, "notes_on_the_results": {"notes": ["In 10²¹ V/m², Vzz comes out as +0.22 (asymmetry 0.00) at U. That isn't given as a value, since the f shell may be partly filled, and this calculation can't be relied on for which of its orbitals are filled.", "By Löwdin's projections, O1's p orbital along the axis of Vzz holds 1.59 electrons, and the two across it 1.62 each on average; O2's p orbital along the axis of Vzz holds 1.61 electrons, and the two across it 1.63 each on average. These counts move charge from anions to cations, so they compare only between sites with like neighbours, and to about 0.03 electron. In our tests an imbalance of under 0.2 electron followed the gradient poorly.", "The remaining notes are on the crystal's structure and ground state.", "The electrons with a U may settle in several states, and this is the lowest that a search found in this cell."]}, "run_times": {"this_property": ["r²SCAN+U single point with electric field gradients (15 atoms, 144 k-points, spin-polarised): 3.1 min on 4 vCPUs (Intel Xeon).", "r²SCAN+U single point (15 atoms, 144 k-points, spin-polarised): 2.4 min on 4 vCPUs (Intel Xeon).", "Together these used 22 vCPU-minutes."]}}